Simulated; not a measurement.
{"formula": "SrScAsO", "space_group": "Pmc2_1", "property": "effective masses", "method": {"name": "r²SCAN without spin–orbit coupling or phonons, as the bare bands' conductivity masses, averaged over each edge's carriers at 300 K", "program": "The DFT code and BoltzTraP2 26.3.1", "known_error": "In our tests against HSE06 with spin–orbit coupling, r²SCAN's mean masses were 8% off for the electrons of 12 semiconductors and 13% off for the holes of nine, which were mostly too light."}, "notes": ["A carrier's mass is the harmonic mean over directions.", "The distance to the next band is the least at one k-point, among the states within 0.1 eV of the edge.", "Coordinates of k are in the reciprocal axes of the conventional cell.", "The remaining notes are on the crystal's structure and ground state.", "The gap in r²SCAN is typically 20 to 30% too narrow, by our tests."], "values": {"electron_mass_mₑ": 1.5, "electron_masses_by_direction_mₑ": {"along c": 0.72, "along a": 2.7, "along b": 3.5}, "electron_density_of_states_mass_mₑ": 1.7, "effective_density_of_conduction_states_at_300_K_per_cm3": 5.8e+19, "conduction_bottom_at": "zone-boundary point k = (0.5, 0.5, 0)", "distance_to_the_next_conduction_band_eV": 0.13, "hole_mass_mₑ": 0.71, "hole_masses_by_direction_mₑ": {"along b": 0.52, "along c": 0.81, "along a": 0.93}, "hole_density_of_states_mass_mₑ": 0.68, "effective_density_of_valence_states_at_300_K_per_cm3": 1.4e+19, "valence_top_at": "zone-boundary point k = (0.5, 0, 0)", "distance_to_the_next_valence_band_eV": 0.16}, "structure": {"cell": {"a": 4.547, "b": 6.989, "c": 6.239}, "sites": [["Sr", "2a", 0, 0.2118, 0], ["Sc", "2b", 0.5, 0.3942, 0.3922], ["As", "2a", 0, 0.238, 0.5073], ["O", "2b", 0.5, 0.3673, 0.0684]], "relaxed_in": "r²SCAN", "starting_structure": "a calculated one from the Open Quantum Materials Database"}, "ground_state": {"method": "r²SCAN", "program": "dft", "energy_above_hull_meV_per_atom": 126, "magnetic_order": "none"}, "run_times": {"this_property": ["r²SCAN single point with band energies, 2 runs (8 atoms, 48 k-points): 9 s (bands at 9 k-points) and 21 s (bands at 60 k-points) on 4 vCPUs (AMD EPYC).", "r²SCAN single point with band energies, 4 runs (8 atoms, 48 k-points): from 8 s (bands at 196 k-points) to 13 s (bands at 320 k-points) on 16 vCPUs (AMD EPYC), summing to 44 s.", "BoltzTraP2, band interpolation and Boltzmann transport (8 atoms, 6 bands, 476 irreducible k-points): 17 s on 4 vCPUs (Intel Xeon).", "Together these used 15 vCPU-minutes."]}}